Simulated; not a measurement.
{"formula": "MnCo3Ge2", "space_group": "P-3m1", "property": "magnetic moments under pressure", "method": {"name": "r²SCAN, from cells of slightly less and more volume with the shape and atoms relaxed, at 0 K", "program": "dft", "known_error": "In our tests of r²SCAN on three strongly magnetic metals, the net moment's fall with pressure was within 12% of the measured one in two of them, but three times too small in YFe₂, and in 29 crystals whose d ln m/d ln V was 1 or more, another meta-GGA found no magnetic order in half, and typically differed by a factor of two in the rest."}, "notes": ["The remaining notes are on the crystal's structure and ground state.", "r²SCAN puts the magnetic metals Cr, Fe and Co too low in energy beside many of their compounds, so one that has been made can seem unstable, most of all where that element is among its competing phases.", "r²SCAN can give a metal moments that are too large, or that the real one lacks, and can choose the wrong order."], "caution": "Some of these results are doubtful; see the notes after them.", "structure": {"cell": {"a": 4.023, "c": 10.052}, "sites": [["Mn", "2d", "1/3", "2/3", 0.1664], ["Co", "2c", 0, 0, 0.2531], ["Co", "2d", "1/3", "2/3", 0.4207], ["Co", "2d", "1/3", "2/3", 0.9203], ["Ge", "1a", 0, 0, 0], ["Ge", "1b", 0, 0, 0.5], ["Ge", "2d", "1/3", "2/3", 0.6815]], "relaxed_in": "r²SCAN", "starting_structure": "a calculated one from the Alexandria database"}, "values": {"log_moment_slope_with_log_volume": null, "hydrostatic_bulk_modulus_GPa": null}, "ground_state": {"method": "r²SCAN", "program": "dft", "energy_above_hull_meV_per_atom": 52, "magnetic_order": "ferromagnetic"}, "notes_on_the_results": {"notes": ["Under pressure the cell's shape doesn't follow smoothly, so the numbers that follow may be far off, and don't count as results. With 2% less and more volume (steps of 0.02 in ln V), and the shape and atoms relaxed, in the same magnetic order, the pressure changes by +4.00 and −3.35 GPa, which is a bulk modulus of 184 GPa. Each 1% of volume changes a by 0.13% and c by 0.74%. The integral of the spin density's size, which is 1.18 μB per atom, changes by −0.58% when squeezed and by +1.05% when stretched, so d ln m/d ln V is 0.41. The net moment changes by +0.008 and +0.031 μB per formula unit."]}, "run_times": {"this_property": ["r²SCAN relaxation in a fixed cell, 7 runs (12 atoms, 576 k-points, spin-polarised): from 22 s (3 steps) to 41 s (4 steps) on 16 vCPUs (AMD EPYC), summing to 3.9 min."]}}